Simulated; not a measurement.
{"film": "amorphous Y₂Si₂O₇", "guest": "Al", "method": "Plane-wave PAW DFT in our DFT code, at Γ, in fixed periodic cells with one added atom of the guest. Many starts were proposed by a learned potential, and r²SCAN found every structure here, with a cutoff of 330 eV, coarse grids and a held total spin. Energies are single points at those structures, with a free spin and the program's search for lower electronic states, in r²SCAN, r²SCAN+rVV10 and PBEsol at 570 eV, and in HSE06 and DD-PBE0 at 510 eV. (The cutoffs are smooth, and the program's warnings quote their upper ends, 10% higher.) Another method may prefer another site, spin or path than r²SCAN's. DD-PBE0 is PBE0 with 1/ε∞ of exact exchange, here 0.32. A full shell with a wide gap was tested for a magnetic state only in r²SCAN. There is no spin–orbit coupling, and no thermal or zero-point term. A cell's highest filled and lowest empty Kohn–Sham levels are given where they lie at the guest, shifted for its images, which can put them outside the gap.", "cells": "The film is modelled by 5 periodic cells, with no surface, which were chosen from 8 for a low energy and a wide gap. They were quenched from the melt, with springs to keep hot anions from pairing: 5 by the learned potential NEP89, under 1 GPa, at a median of about 9 K/ps. The learned potential PET-MAD-S 1.6 then annealed each briefly and kept whichever of 210 or more local disturbances lowered it, and r²SCAN+rVV10 relaxed it to zero stress. This record uses 2 of them.", "check_against_measurements": "We found no measured energy of solution or charge level to check these against. Ten ions' bonds in silica, two silicate glasses and As₂Se₃ were a mean of 3.7% from those in X-ray absorption, and mostly too long, which missed our mark of 3%. The measured ions have compensating charges nearby, which these lack, and six are in a glass of another composition.", "known_errors": "Cells scatter by a median 0.14 eV, and in 10 trials another seed's first search moved the stablest energy by a mean of 0.15 eV (each about 6% of a typical one), and at worst by 0.65 eV. In cells four times as large, 9 energies at charge +1 moved by a mean of 0.02 eV (about 1%), 16 at +2 by 0.10 eV (2%), and 10 at higher charges by 0.25 eV (5%), and at worst by 0.53 eV. About a tenth of charged sites have a potential that is centred away from the guest, and can be further off. VASP's r²SCAN, at the same structures, differed from 21 energies of solution by a mean of 0.04 eV (1.5%). A search twice as hard found a site over 0.1 eV lower for 16 of 81 charges, and ended that much higher for 3. Real films have rarer and deeper sites, and other defects, than a few small cells do, and their density may differ.", "film_alone": {"atoms_in_a_cell": {"O": 70, "Si": 20, "Y": 20}, "density_g_per_cm3": 4.04, "r²SCAN_permittivity_at_Γ_as_a_median_of_three_cells": {"static": 10.99, "optical": 3.09}, "gap_at_Γ_eV": {"r²SCAN": 4.9, "r²SCAN+rVV10": 4.79, "PBEsol": 4.26, "HSE06": 6.02, "DD-PBE0": 7.46}}, "definitions": "An energy of solution is that of moving one atom from its own crystal (fcc Al, relaxed in each semilocal method on a dense mesh), or from the vacuum, to the lowest site found in a cell. Any electrons go to or from the middle of that method's gap. A real contact sets another Fermi level, and each eV higher adds the charge × 1 eV, so a negative energy needn't mean that the metal dissolves. A charge is the whole cell's, and needn't be the guest's oxidation state. Its images are corrected by Kumagai and Oba's scheme. Charges from 0 to +3 were tried. A learned potential relaxed over 100 starts in a cell, in its voids and its bonds, and at each charge r²SCAN relaxed the lowest few and some others. In cell 1 r²SCAN also started from low sites found there for Ru, W and Ir. In cell 2 r²SCAN also started from low sites found there for Ni, Cu and Co. The guest replaces no atom, so a slow reaction with the film could end lower. A charge has values only if r²SCAN leaves no loose electron, hole or spin in the film in at least half of the cells, though the film's own bonds may take up or give a pair of electrons. A level under 0 or over the gap lies in a band. Two of the film's atoms count as bonded up to 0.33 Å over their covalent radii's sum, unless both are Si, Ge, B or P and they share two or more N, O or C neighbours. A bond is listed as broken or made only if their distance also changes by over 0.5 Å, and a metal's contacts with metals, Si or Ge aren't listed.", "stablest_charge_at_mid-gap": {"r²SCAN": "+3", "r²SCAN+rVV10": "+3", "PBEsol": "+3", "HSE06": "+3", "DD-PBE0": "+3"}, "its_mean_energy_of_solution_eV": {"from_its_crystal": {"r²SCAN+rVV10": -4.11, "PBEsol": -3.54}, "from_the_free_atom": {"r²SCAN": -7.45, "r²SCAN+rVV10": -7.85, "PBEsol": -7.34, "HSE06": -7.9, "DD-PBE0": -8.34}}, "references'_moments_μB": {"the_free_atom": 1.0}, "mean_charge_levels_over_the_valence_edge_eV": {"r²SCAN": {"+3/+1": 3.8}, "r²SCAN+rVV10": {"+3/+1": 3.78}, "PBEsol": {"+3/+1": 3.37}, "HSE06": {"+3/+1": 4.6}, "DD-PBE0": {"+3/+1": 5.44}}, "methods_agree_on": {"the_stablest_charge": true, "the_sign_from_its_crystal": true, "the_sign_from_the_free_atom": true}, "by_charge": {"+1": {"mean_from_its_crystal_eV": {"r²SCAN": -1.16, "r²SCAN+rVV10": -1.35, "PBEsol": -1.06}, "mean_from_the_free_atom_eV": {"r²SCAN": -4.75, "r²SCAN+rVV10": -5.09, "PBEsol": -4.87, "HSE06": -4.71, "DD-PBE0": -4.92}, "r²SCAN_lowest_sites": {"cell 1": {"from_its_crystal_eV": -1.37, "charge_correction_in_that_eV": 0.16, "film's_bonds_changed": {"broken": {"Si–O": 1, "Y–O": 3}, "made": {"Y–O": 1}}, "neighbours_Å": "O 1.74, O 1.74, O 1.75, O 1.76", "guest's_Bader_charge_e": 2.57, "cell's_moment_μB": 0, "highest_filled_level": {"over_the_film's_valence_edge_eV": 1.68, "share_on_the_guest": 0.01}, "atoms_within_3.6_Å_of_the_guest_xyz": "O 0.64 -0.70 -1.45; O -1.52 0.84 -0.13; O 1.39 1.02 0.31; O -0.34 -1.08 1.35; O 0.04 1.59 2.40; Y -2.13 0.23 1.94; Si 1.12 2.31 1.35; Si 0.27 -2.13 -2.12; Y 2.97 0.35 -1.11; O 0.06 3.19 0.27; O 2.65 -1.11 1.60; Y -1.48 2.60 -1.48; O 1.68 1.61 -2.46; O -1.41 -2.12 -2.35; Y -0.18 -3.36 1.09; O 0.51 -3.34 -1.09; Y 1.11 -0.90 3.29"}, "cell 2": {"from_its_crystal_eV": -0.96, "charge_correction_in_that_eV": 0.09, "film's_bonds_changed": {"broken": {"Si–O": 2, "Y–O": 4}, "made": {"Y–O": 2, "Si–O": 1}}, "neighbours_Å": "O 1.81, O 1.83, O 1.84, O 1.89, O 1.93", "guest's_Bader_charge_e": 2.59, "cell's_moment_μB": 0, "atoms_within_3.6_Å_of_the_guest_xyz": "O -1.38 -0.29 1.14; O 0.97 0.88 1.28; O 0.58 1.12 -1.34; O -0.95 -0.96 -1.33; O 1.09 -1.44 0.69; Si 1.85 -0.40 1.87; Si 0.03 -2.11 -1.95; Si 0.43 2.71 -0.99; O -1.05 2.80 -0.31; O 1.41 -1.37 -2.38; Y -0.69 -2.21 2.07; Y -3.16 -1.02 -0.31; O -3.14 1.13 -0.54; O 0.89 -0.87 3.25; O 0.17 -3.39 -0.96; O 1.46 3.24 0.13"}}}, "+3": {"mean_from_its_crystal_eV": {"r²SCAN+rVV10": -4.11, "PBEsol": -3.54}, "mean_from_the_free_atom_eV": {"r²SCAN": -7.45, "r²SCAN+rVV10": -7.85, "PBEsol": -7.34, "HSE06": -7.9, "DD-PBE0": -8.34}, "r²SCAN_lowest_sites": {"cell 1": {"from_its_crystal_eV": -3.43, "charge_correction_in_that_eV": 1.25, "film's_bonds_changed": {"broken": {"Y–O": 9, "Si–O": 1}, "made": {"Y–O": 6, "Si–O": 1}}, "neighbours_Å": "O 1.77, O 1.83, O 1.92, O 1.92, O 2.03", "guest's_Bader_charge_e": 2.58, "cell's_moment_μB": 0, "atoms_within_3.6_Å_of_the_guest_xyz": "O 1.73 0.30 -0.26; O -0.75 -0.71 1.51; O -0.26 1.87 0.31; O -0.58 0.37 -1.79; O 0.61 -1.90 -0.35; Si -1.73 2.54 0.14; Y 2.13 -0.64 -2.31; Y 1.97 2.49 -0.52; Si -1.23 1.68 -2.55; O -2.89 1.52 0.61; Y 2.88 -1.45 0.82; O 2.43 0.16 2.36; Si 0.35 -3.07 -1.48; Y -1.51 -2.92 0.97"}, "cell 2": {"charge_correction_in_that_eV": 0.68, "film's_bonds_changed": {"broken": {"Y–O": 29, "Si–O": 1}, "made": {"Y–O": 22, "Si–O": 2}}, "neighbours_Å": "O 1.78, O 1.83, O 1.91, O 1.94, O 1.99", "guest's_Bader_charge_e": 2.6, "cell's_moment_μB": 0, "highest_filled_level": {"over_the_film's_valence_edge_eV": -0.57, "share_on_the_guest": 0.01}, "atoms_within_3.6_Å_of_the_guest_xyz": "O 0.08 1.73 -0.38; O 0.73 -0.89 1.42; O -1.16 -1.06 -1.09; O 1.54 -0.27 -1.14; O -1.57 0.50 1.11; Si 0.39 2.83 0.75; O 0.37 1.99 2.21; Si -1.29 1.08 2.62; Si 3.03 0.42 -0.77; O 3.08 0.51 0.83; Si 0.88 -0.77 3.06; Si -2.42 -2.13 -0.87; Y -3.16 1.09 -0.52; O -1.96 1.53 -2.34; Y -1.15 -0.34 -3.33; Y 2.90 -1.72 1.10"}}}}, "charges_with_no_value": {"0": "In r²SCAN an electron lies in the film, away from the guest, in most or all of the cells.", "+2": "In r²SCAN an electron lies in the film, away from the guest, in most or all of the cells."}, "run_times": ["the guest's starting places, by geometry alone, 2 runs: 7 to 9 s each on 4 vCPUs (AMD EPYC).", "relaxations with a learned potential, and not DFT, 16 runs (111 atoms): 9 to 37 s each on one shared H100.", "relaxations at each charge, in r²SCAN at the searches' cutoff, in our DFT code, 2 runs (111 atoms): 926 to 1,099 s each on 8 vCPUs (AMD EPYC, Intel Xeon).", "relaxations at each charge, in r²SCAN at the searches' cutoff, in our DFT code, 5 runs (111 atoms): 94 to 297 s each on 4 vCPUs (AMD EPYC, Intel Xeon).", "relaxations of the film with the guest taken out, in r²SCAN at the searches' cutoff, in our DFT code, 3 runs (110 atoms): 157 to 1,067 s each on 4 vCPUs (AMD EPYC, Intel Xeon).", "single points in r²SCAN, with the search for lower states, in our DFT code, 3 runs (110 atoms): 203 to 536 s each on 8 vCPUs (AMD EPYC 9755, Intel Xeon).", "single points in r²SCAN, then r²SCAN+rVV10, then PBEsol, with the search for lower states, in our DFT code, 6 runs (110 to 111 atoms): 134 to 348 s each on 8 vCPUs (AMD EPYC, AMD EPYC 9755, Intel Xeon).", "single points in HSE06, then DD-PBE0, with the search for lower states, in our DFT code, 2 runs (110 atoms): 15 to 20 s each on one H200.", "single points in HSE06, then DD-PBE0, with the search for lower states, in our DFT code (111 atoms): 519 s on 16 vCPUs (Intel Xeon).", "single points in HSE06, then DD-PBE0, with the search for lower states, in our DFT code, 3 runs (111 atoms): 16 to 23 s each on one H100.", "the free atom in r²SCAN, in our DFT code (1 atoms): 227 s on 8 vCPUs (AMD EPYC).", "the free atom in r²SCAN+rVV10, in our DFT code (1 atoms): 298 s on 8 vCPUs (AMD EPYC).", "the free atom in PBEsol, in our DFT code (1 atoms): 52 s on 8 vCPUs (AMD EPYC).", "the free atom in HSE06, in our DFT code (1 atoms): 107 s on 8 vCPUs (AMD EPYC).", "the free atom in DD-PBE0, in our DFT code (1 atoms): 122 s on 8 vCPUs (AMD EPYC).", "the guest's own crystal, relaxed in r²SCAN, in our DFT code (1 atoms): 9 s on 8 vCPUs (AMD EPYC).", "the guest's own crystal, relaxed in r²SCAN+rVV10, in our DFT code (1 atoms): 8 s on 8 vCPUs (AMD EPYC).", "the guest's own crystal, relaxed in PBEsol, in our DFT code (1 atoms): 6 s on 8 vCPUs (AMD EPYC)."]}